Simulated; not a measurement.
{"formula": "InGa7As8", "space_group": "F-43m", "property": "phonon spectrum", "method": {"name": "harmonic phonons by finite displacements in r²SCAN", "program": "The DFT code for the forces and phonopy 4.13 for the interpolation, with our own scripts for the force constants and sums", "known_error": "In our tests of r²SCAN on insulators without moments, the highest optical frequency at Γ, without any longitudinal shift, was typically 1.3% from the measured one (91 crystals) and the entropy at 298 K 1.2% (62), with nine in ten within about 6 and 4%, but one soft polar mode was 30% too low."}, "notes": ["The force constants are from frozen waves at 3 distinct wavevectors, on a superlattice that is at least 16 Å across.", "The LO–TO splitting is from Born charges and ε∞ found by perturbation theory with r²SCAN.", "The optical frequencies at Γ are without the shift of the longitudinal modes.", "The sums over the modes are given whether or not the crystal survives to each temperature, and leave out anharmonicity and thermal expansion.", "An instability between the calculated wavevectors could be missed, as could a weak one to a uniform strain.", "The Debye temperature is that of a Debye spectrum with the same mean frequency, and can lie far from the usual one, which rests on the sound waves.", "The dispersion's lines are in the reciprocal axes of the conventional cell, and run from Γ up to the wave that doubles the primitive cell. A point with * is interpolated, which is least sure for the lowest branches, and can make a real mode imaginary. At ζ = 0 the longitudinal modes have their shift for that direction."], "structure": {"cell": {"a": 11.448}, "sites": [["In", "4a", 0, 0, 0], ["Ga", "4b", 0.5, 0.5, 0.5], ["Ga", "24g", 0.0001, 0.25, 0.25], ["As", "16e", 0.1298, 0.1298, 0.1298], ["As", "16e", 0.625, 0.625, 0.625]], "relaxed_in": "r²SCAN", "starting_structure": "an ordered model of a disordered alloy, made by putting other elements into a structure from the Materials Project or the Crystallography Open Database and relaxing it with the learned potential PET-OMat"}, "values": {"has_imaginary_modes": false, "highest_frequency_cm-1": 279, "optical_frequencies_at_gamma_cm-1": [55, 55, 55, 62, 62, 62, 62, 62, 78, 78, 78, 81, 81, 81, 199, 199, 199, 207, 215, 215, 218, 225, 225, 225, 227, 227, 227, 237, 238, 238, 238, 244, 244, 244, 249, 249, 249, 253, 253, 253, 254, 254, 258, 258, 258], "highest_longitudinal_frequency_at_gamma_cm-1": 279, "frequencies_at_zone_boundary_cm-1": {"L": [48, 48, 52, 52, 69, 69, 76, 80, 80, 80, 87, 101, 101, 104, 104, 105, 125, 127, 170, 170, 174, 174, 175, 182, 223, 223, 224, 225, 225, 233, 237, 242, 242, 242, 242, 248, 252, 252, 252, 254, 254, 256, 256, 257, 260, 260, 262, 270], "X": [61, 61, 70, 70, 73, 74, 74, 74, 86, 99, 100, 100, 102, 103, 111, 111, 127, 129, 153, 154, 154, 161, 192, 195, 195, 196, 225, 225, 228, 230, 240, 240, 241, 241, 242, 246, 246, 249, 249, 250, 255, 256, 258, 262, 262, 263, 270, 272]}, "dispersion_cm-1": {"(ζ, 0, 0)": {"ζ = 0": [0, 0, 0, 55, 55, 55, 62, 62, 62, 62, 62, 78, 78, 78, 81, 81, 81, 199, 199, 199, 207, 215, 215, 218, 225, 225, 225, 227, 227, 227, 237, 238, 238, 238, 244, 244, 244, 249, 249, 249, 253, 253, 253, 254, 254, 258, 258, 279], "ζ = 1/2*": [40, 40, 62, 62, 66, 68, 68, 72, 78, 78, 80, 80, 81, 88, 90, 94, 94, 177, 178, 178, 179, 184, 203, 206, 211, 211, 228, 228, 230, 233, 238, 238, 243, 243, 243, 248, 248, 250, 250, 252, 253, 254, 254, 257, 258, 258, 259, 278], "ζ = 1": [61, 61, 70, 70, 73, 74, 74, 74, 86, 99, 100, 100, 102, 103, 111, 111, 127, 129, 153, 154, 154, 161, 192, 195, 195, 196, 225, 225, 228, 230, 240, 240, 241, 241, 242, 246, 246, 249, 249, 250, 255, 256, 258, 262, 262, 263, 270, 272]}, "(ζ, ζ, 0)": {"ζ = 0": [0, 0, 0, 55, 55, 55, 62, 62, 62, 62, 62, 78, 78, 78, 81, 81, 81, 199, 199, 199, 207, 215, 215, 218, 225, 225, 225, 227, 227, 227, 237, 238, 238, 238, 244, 244, 244, 249, 249, 249, 253, 253, 253, 254, 254, 258, 258, 279], "ζ = 1/2*": [42, 60, 60, 66, 72, 75, 78, 79, 83, 84, 87, 91, 93, 94, 97, 99, 105, 153, 156, 170, 175, 179, 184, 197, 206, 215, 216, 228, 232, 239, 241, 241, 243, 244, 245, 246, 249, 251, 252, 253, 254, 255, 256, 257, 259, 259, 261, 271], "ζ = 1": [61, 61, 70, 70, 73, 74, 74, 74, 86, 99, 100, 100, 102, 103, 111, 111, 127, 129, 153, 154, 154, 161, 192, 195, 195, 196, 225, 225, 228, 230, 240, 240, 241, 241, 242, 246, 246, 249, 249, 250, 255, 256, 258, 262, 262, 263, 270, 272]}, "(ζ, ζ, ζ)": {"ζ = 0": [0, 0, 0, 55, 55, 55, 62, 62, 62, 62, 62, 78, 78, 78, 81, 81, 81, 199, 199, 199, 207, 215, 215, 218, 225, 225, 225, 227, 227, 227, 237, 238, 238, 238, 244, 244, 244, 249, 249, 249, 253, 253, 253, 254, 254, 258, 258, 279], "ζ = 1/4*": [29, 29, 57, 57, 64, 64, 65, 68, 73, 79, 79, 81, 81, 82, 89, 91, 91, 173, 186, 186, 191, 194, 194, 199, 224, 224, 225, 227, 227, 235, 237, 240, 240, 244, 244, 246, 249, 251, 251, 251, 253, 253, 254, 256, 256, 257, 257, 276], "ζ = 1/2": [48, 48, 52, 52, 69, 69, 76, 80, 80, 80, 87, 101, 101, 104, 104, 105, 125, 127, 170, 170, 174, 174, 175, 182, 223, 223, 224, 225, 225, 233, 237, 242, 242, 242, 242, 248, 252, 252, 252, 254, 254, 256, 256, 257, 260, 260, 262, 270]}}, "density_of_states": {"bin_width_cm-1": 20, "percent_of_modes": [0, 1, 4, 12, 13, 5, 1, 3, 5, 5, 6, 10, 30, 6]}, "mean_frequency_cm-1": 176, "mean_frequency_by_element_cm-1": {"In": 134, "Ga": 172, "As": 185}, "debye_temperature_of_the_mean_frequency_K": 338, "widest_gap_cm-1": 0, "zero_point_energy_meV_per_atom": 32.7, "vibrational_free_energy_meV_per_atom": {"50 K": 32, "100 K": 28, "200 K": 10, "298 K": -20, "600 K": -152, "1000 K": -388}, "vibrational_entropy_J_per_K_mol_atoms": {"50 K": 3.7, "100 K": 11.2, "200 K": 24.1, "298 K": 33.1, "600 K": 49.9, "1000 K": 62.5}, "isochoric_heat_capacity_J_per_K_mol_atoms": {"50 K": 7.0, "100 K": 15.0, "200 K": 21.5, "298 K": 23.3, "600 K": 24.5, "1000 K": 24.8}, "isochoric_specific_heat_at_298_K_J_per_g_K": 0.31, "mean_on_site_force_constant_N_per_m": {"In": 164, "Ga": 145, "As": 175}, "rms_displacement_along_one_axis_at_298_K_Å": {"In": 0.099, "Ga": 0.094, "As": 0.087}, "rms_displacement_along_one_axis_at_0_K_Å": {"In": 0.04, "Ga": 0.043, "As": 0.04}}, "ground_state": {"method": "r²SCAN", "program": "dft", "energy_above_hull_meV_per_atom": 14, "magnetic_order": "none"}, "notes_on_the_results": {"notes": ["The zone's boundary is listed only where a wave doubles the cell. The softest mode there has 43% of its kinetic energy on As, 28% on Ga and 28% on In, and moves the atoms mostly across the wavevector. In moves furthest.", "The spectrum has no gap wider than 6 cm⁻¹.", "The remaining notes are on the crystal's structure and ground state.", "At its size, the gap in r²SCAN is typically 20 to 40% too narrow, by our tests, and can be under half the real one."]}, "run_times": {"this_property": ["r²SCAN single point (16 atoms, 6×6×6 k-mesh): 32 s on 4 vCPUs (AMD EPYC).", "r²SCAN single point, 26 runs: from 36 s (16 atoms, 6×6×6 k-mesh) to 1.9 min (32 atoms, 108 k-points) on 16 vCPUs (AMD EPYC), summing to 37 min.", "r²SCAN DFPT permittivity and Born charges with their ground state (16 atoms, 5×5×5 k-mesh, further k-points of its own for the field's response): 60 s on 16 vCPUs (AMD EPYC).", "phonopy, phonon spectrum and thermal properties from given force constants (16 atoms): 3 s on 4 vCPUs (Intel Xeon).", "phonopy, phonon density of states from given force constants (16 atoms): 1 s on 4 vCPUs (AMD EPYC).", "phonopy, phonon dispersion from given force constants (16 atoms): 1 s on 4 vCPUs (AMD EPYC).", "Together these used 10 vCPU-hours."]}}